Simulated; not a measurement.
{"formula": "CuAl2", "space_group": "I4/mcm", "property": "lattice thermal conductivity", "of": {"temperature_K": 300}, "method": {"name": "the phonons' Boltzmann equation with three-phonon, four-phonon and isotope scattering but none by electrons, and wave-like tunnelling between branches, on forces from r²SCAN", "program": "The DFT code, phono3py 4.13 and FourPhonon 1.3, with our own scripts for the force constants", "known_error": "In our test on six metals, against the lattice's part in published calculations that have the electrons' scattering, three came within 15% and three were about 2 to 4 times too high, and four carbides and nitrides that we checked for their high values were 4 to 9 times too high."}, "notes": ["The conductivity is a mean over directions, for the perfect lattice as it is at 0 K, whether or not that survives to this temperature.", "The force constants were fitted to the forces in 108 randomly displaced supercells, without the long-range forces of Born charges, which need a gap.", "In r²SCAN the crystal has no gap, or one of under 0.1 eV. Heat that electrons carry, which is most of a good metal's, is left out, and so is their scattering of phonons. In our test, InAs, InSb and black phosphorus, whose calculated gaps are under 0.1 eV, came within 13% of their measured conductivities. Cu, TiC and θ-TaN came within 15% of the lattice's part in published calculations that have that scattering, but W was 4 times as high. Al was about 2 to 3.5 times as high as published even without it.", "The strongest bonds set the cubic forces' share, which says little of a loosely held atom.", "The carriers' medians are weighted by the heat that each mode carries, and that of the free path needn't be the product of the other two. These medians follow whichever modes still carry the heat, so more scattering can raise them.", "Branches are counted from the lowest at each wavevector.", "The phonons' mesh has 2,106 wavevectors, and a listed mode's share of the heat is that of all its equivalent wavevectors together. The modes nearest Γ also stand for the longer waves that the mesh misses, so their shares, and those of the lowest frequencies, depend on the mesh.", "Tunnelling between branches is in the conductivity, and is left out of the shares of the heat and of the medians. Tunnelling isn't calculated again for any figure in grains, with one isotope or without four-phonon scattering.", "The grains' walls are taken to scatter every phonon.", "The heat capacity and the diffusivity too are the vibrations' alone.", "The supercells' electrons are smeared by 0.2 eV, which weakens any anomaly that comes from the Fermi surface.", "Wavevectors q are in the reciprocal axes of the conventional cell.", "The remaining notes are on the crystal's structure and ground state.", "A real form can lie above another if it is made at high pressure or temperature. DFT can also misrank two forms, as r²SCAN puts rutile above anatase, and hcp Co above bcc."], "structure": {"cell": {"a": 5.997, "c": 4.805}, "sites": [["Cu", "4a", 0, 0, 0.25], ["Al", "8h", 0.1593, 0.6593, 0]], "relaxed_in": "r²SCAN", "starting_structure": "a measured one from the Crystallography Open Database"}, "values": {"conductivity_W_per_m_K": 5.8, "conductivity_by_axis_W_per_m_K": {"a": 5.4, "b": 5.4, "c": 6.6}, "isotopically_pure_conductivity_W_per_m_K": 5.8, "conductivity_in_100_nm_grains_W_per_m_K": 4.0, "lattice_thermal_diffusivity_mm2_per_s": 2.2, "isochoric_heat_capacity_MJ_per_m3_K": 2.62, "heat_carriers": {"median_free_path_nm": 24, "median_speed_km_per_s": 3.1, "median_lifetime_ps": 6.8, "percent_of_heat_capacity_that_carries_half_the_heat": 0.93}, "frequency_below_which_heat_is_carried_cm-1": {"50%": 72, "90%": 193}, "percent_of_heat_by_frequency_cm-1": {"0 to 25": 4, "25 to 50": 31, "50 to 75": 16, "75 to 100": 16, "100 to 125": 9, "125 to 150": 5, "150 to 175": 6, "175 to 200": 4, "200 to 225": 2, "225 to 250": 4, "over 250": 3}, "percent_of_heat_by_branch": {"1": 19, "2": 25, "3": 34, "4": 2, "5": 2, "6": 2, "7 to 18": 16}, "modes_that_carry_the_most_heat": [{"branch": 3, "at": "q = (1/9, 0, 0)", "equivalent_wavevectors": 4, "frequency_cm-1": 39, "speed_km_per_s": 6.2, "lifetime_ps": 72, "percent_of_heat": 8.8}, {"branch": 3, "at": "q = (1/9, 0, 1/13)", "equivalent_wavevectors": 8, "frequency_cm-1": 49, "speed_km_per_s": 5.9, "lifetime_ps": 24, "percent_of_heat": 4.3}, {"branch": 3, "at": "q = (0, 0, 1/13)", "equivalent_wavevectors": 2, "frequency_cm-1": 35, "speed_km_per_s": 6.6, "lifetime_ps": 50, "percent_of_heat": 2.9}, {"branch": 2, "at": "q = (1/9, 0, 1/13)", "equivalent_wavevectors": 8, "frequency_cm-1": 29, "speed_km_per_s": 3.5, "lifetime_ps": 41, "percent_of_heat": 2.6}, {"branch": 3, "at": "q = (1/9, 1/9, 0)", "equivalent_wavevectors": 4, "frequency_cm-1": 55, "speed_km_per_s": 6.1, "lifetime_ps": 22, "percent_of_heat": 2.2}, {"branch": 3, "at": "q = (1/9, 1/9, 1/13)", "equivalent_wavevectors": 8, "frequency_cm-1": 62, "speed_km_per_s": 5.8, "lifetime_ps": 14, "percent_of_heat": 2.2}, {"branch": 2, "at": "q = (1/9, 0, 0)", "equivalent_wavevectors": 4, "frequency_cm-1": 21, "speed_km_per_s": 3.3, "lifetime_ps": 51, "percent_of_heat": 1.8}, {"branch": 3, "at": "q = (2/9, 1/9, 1/13)", "equivalent_wavevectors": 16, "frequency_cm-1": 88, "speed_km_per_s": 5.4, "lifetime_ps": 6.8, "percent_of_heat": 1.5}], "heat_capacity_weighted_anharmonic_linewidth_percent_of_frequency": 2.2, "cubic_forces_at_classical_thermal_displacements_percent_of_harmonic": 21, "four_phonon_percent_of_heat_carrying_phonons_scattering": 7, "tunnelling_percent_of_conductivity": 4}, "ground_state": {"method": "r²SCAN", "program": "dft", "energy_above_hull_meV_per_atom": 52, "magnetic_order": "none"}, "notes_on_the_results": {"notes": ["The conductivity would be 8% higher without four-phonon scattering, and 1% lower in the relaxation-time approximation.", "Our own correction for the longest sound waves, which phono3py's mesh samples poorly, gives 12% of the conductivity.", "A separate calculation of its harmonic spectrum, by frozen waves, found no imaginary mode at its own wavevectors.", "The remaining notes are on the crystal's structure and ground state.", "The crystal lies 52 meV per atom above another structure of this formula, one from the Materials Project in space group Fm-3m."]}, "run_times": {"this_property": ["Drawing of randomly displaced supercells: 1 s on 4 vCPUs (AMD EPYC).", "r²SCAN single point, 112 runs: from 10 s (18 atoms, 75 k-points) to 76 s (30 atoms, 105 k-points) on 16 vCPUs, summing to 50 min.", "phono3py and FourPhonon, phonon Boltzmann transport with three-phonon scattering and randomly sampled four-phonon processes, after a fit of force constants to given forces (6 atoms, 2,106 three-phonon q-points): 2.6 min on 16 vCPUs (AMD EPYC).", "Together these used 14 vCPU-hours."]}}